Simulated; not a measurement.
{"series": "GaN with 8 X on cation sites and 8 Si on cation sites, in a cell of 48 formula units, as a film at -2% strain", "what_changes": "the element X", "about": "These values are gathered from the members' own records, and the series may have further members that aren't given here. A pair of members is compared in the methods that have both. The methods disagree on it if two put it in opposite orders, each by more than any stated margin, and it's otherwise too close to tell if one is within that margin. Signs are counted likewise. A percentage is null where the mean size is within the margin. Agreement between methods doesn't show that they're right.", "quantities": [{"quantity": "the wurtzite phase's gap, in eV", "methods_and_checks": ["DFT, from structures that the learned potential PET-MAD proposed. Each semilocal functional has its own relaxations, and any other method is a single point on those of r²SCAN+rVV10. A film is a bulk cell, strained from its own composition's stress-free wurtzite phase. The gap counts a defect's level. The nearest checks against measurements follow. The HSE06 gap, against AlScN, AlBN, AlYN and ZnMgO films: 12% off on 13 values (mark 10%); the changes are 39% off; 7 of 8 go the right way. This missed our marks."], "members": [{"member": "Mg", "r²SCAN+rVV10": 2.19, "r²SCAN": 2.19, "PBEsol": 1.68, "LDA": 1.9, "HSE06": 3.1}, {"member": "Ca", "r²SCAN+rVV10": 1.88, "r²SCAN": 1.87, "PBEsol": 1.45, "LDA": 1.67, "HSE06": 2.74}, {"member": "Zn", "r²SCAN+rVV10": 1.75, "r²SCAN": 1.75, "PBEsol": 1.3, "LDA": 1.5, "HSE06": 2.72}], "agreement": {"margin": 0.03, "all methods": {"on_each_member's_sign": {"agree": 3, "disagree": 0}, "on_each_pair's_order": {"agree": 2, "disagree": 0, "too_close_to_tell": 1}}, "r²SCAN against r²SCAN+rVV10": {"on_each_member's_sign": {"agree": 3, "disagree": 0}, "on_each_pair's_order": {"agree": 3, "disagree": 0}, "mean_difference": -0.00333, "mean_absolute_difference_as_percent_of_the_mean_size": 0.2, "mean_absolute_difference_in_changes_between_members_as_percent_of_their_mean_size": 2.3}, "PBEsol against r²SCAN+rVV10": {"on_each_member's_sign": {"agree": 3, "disagree": 0}, "on_each_pair's_order": {"agree": 3, "disagree": 0}, "mean_difference": -0.463, "mean_absolute_difference_as_percent_of_the_mean_size": 23.9, "mean_absolute_difference_in_changes_between_members_as_percent_of_their_mean_size": 18.2}, "LDA against r²SCAN+rVV10": {"on_each_member's_sign": {"agree": 3, "disagree": 0}, "on_each_pair's_order": {"agree": 3, "disagree": 0}, "mean_difference": -0.25, "mean_absolute_difference_as_percent_of_the_mean_size": 12.9, "mean_absolute_difference_in_changes_between_members_as_percent_of_their_mean_size": 18.2}, "HSE06 against r²SCAN+rVV10": {"on_each_member's_sign": {"agree": 3, "disagree": 0}, "on_each_pair's_order": {"agree": 2, "disagree": 0, "too_close_to_tell": 1}, "mean_difference": 0.913, "mean_absolute_difference_as_percent_of_the_mean_size": 47.1, "mean_absolute_difference_in_changes_between_members_as_percent_of_their_mean_size": 25.0}}}, {"quantity": "the barrier to uniform reversal by the layered hexagonal structure, in meV per formula unit", "methods_and_checks": ["DFT, from structures that the learned potential PET-MAD proposed. Each semilocal functional has its own relaxations, and any other method is a single point on those of r²SCAN+rVV10. A film is a bulk cell, strained from its own composition's stress-free wurtzite phase. A barrier is its top over the starting state, so it leaves out the larger climb from any lower structure on the way. Barriers have no measured values. The nearest checks against measurements follow, for r²SCAN+rVV10. The steepest slope of a uniform reversal's energy against its polarisation, in stress-free cells, against alloy films' coercive fields: 4.0 times as large on 9 values (mark 50%). This missed our marks. In clamped AlScN it's 6 times. Films switch by nuclei and moving walls. That slope's relative changes, against those of coercive fields: the changes are 39% off; 12 of 14 go the right way. This met our marks."], "members": [{"member": "Mg", "r²SCAN+rVV10": 620.6, "r²SCAN": 605.0, "PBEsol": 591.4, "LDA": 619.7, "HSE06": 616.3}, {"member": "Ca", "r²SCAN+rVV10": 542.4, "r²SCAN": 524.4, "PBEsol": 508.6, "LDA": 535.4, "HSE06": 529.9}, {"member": "Zn", "r²SCAN+rVV10": 643.2, "r²SCAN": 624.2, "PBEsol": 605.0, "LDA": 638.9, "HSE06": 637.7}], "agreement": {"margin": 2.0, "all methods": {"on_each_member's_sign": {"agree": 3, "disagree": 0}, "on_each_pair's_order": {"agree": 3, "disagree": 0}}, "r²SCAN against r²SCAN+rVV10": {"on_each_member's_sign": {"agree": 3, "disagree": 0}, "on_each_pair's_order": {"agree": 3, "disagree": 0}, "mean_difference": -17.5, "mean_absolute_difference_as_percent_of_the_mean_size": 2.9, "mean_absolute_difference_in_changes_between_members_as_percent_of_their_mean_size": 3.4}, "PBEsol against r²SCAN+rVV10": {"on_each_member's_sign": {"agree": 3, "disagree": 0}, "on_each_pair's_order": {"agree": 3, "disagree": 0}, "mean_difference": -33.7, "mean_absolute_difference_as_percent_of_the_mean_size": 5.6, "mean_absolute_difference_in_changes_between_members_as_percent_of_their_mean_size": 8.9}, "LDA against r²SCAN+rVV10": {"on_each_member's_sign": {"agree": 3, "disagree": 0}, "on_each_pair's_order": {"agree": 3, "disagree": 0}, "mean_difference": -4.07, "mean_absolute_difference_as_percent_of_the_mean_size": 0.7, "mean_absolute_difference_in_changes_between_members_as_percent_of_their_mean_size": 6.1}, "HSE06 against r²SCAN+rVV10": {"on_each_member's_sign": {"agree": 3, "disagree": 0}, "on_each_pair's_order": {"agree": 3, "disagree": 0}, "mean_difference": -7.43, "mean_absolute_difference_as_percent_of_the_mean_size": 1.2, "mean_absolute_difference_in_changes_between_members_as_percent_of_their_mean_size": 8.1}}}, {"quantity": "the barrier on the lowest free path found, in meV per formula unit", "methods_and_checks": ["DFT, from structures that the learned potential PET-MAD proposed. Each semilocal functional has its own relaxations, and any other method is a single point on those of r²SCAN+rVV10. A film is a bulk cell, strained from its own composition's stress-free wurtzite phase. A barrier is its top over the starting state, so it leaves out the larger climb from any lower structure on the way. On a free path the rows of atoms needn't reverse in step, so its barrier depends on the cell's size. The main method is r²SCAN+rVV10. The other methods have only the saddle that is highest in the main one. Barriers have no measured values. The nearest checks against measurements follow, for r²SCAN+rVV10. The steepest slope of a uniform reversal's energy against its polarisation, in stress-free cells, against alloy films' coercive fields: 4.0 times as large on 9 values (mark 50%). This missed our marks. In clamped AlScN it's 6 times. Films switch by nuclei and moving walls. That slope's relative changes, against those of coercive fields: the changes are 39% off; 12 of 14 go the right way. This met our marks."], "members": [{"member": "Mg", "r²SCAN+rVV10": 113.2, "r²SCAN": 107.3, "PBEsol": 106.5, "LDA": 113.2, "HSE06": 105.3}, {"member": "Ca", "r²SCAN+rVV10": 85.8, "r²SCAN": 80.4, "PBEsol": 80.9, "LDA": 87.5, "HSE06": 78.3}, {"member": "Zn", "r²SCAN+rVV10": 121.2, "r²SCAN": 114.6, "PBEsol": 113.8, "LDA": 121.7, "HSE06": 112.1}], "agreement": {"margin": 2.0, "all methods": {"on_each_member's_sign": {"agree": 3, "disagree": 0}, "on_each_pair's_order": {"agree": 3, "disagree": 0}}, "r²SCAN against r²SCAN+rVV10": {"on_each_member's_sign": {"agree": 3, "disagree": 0}, "on_each_pair's_order": {"agree": 3, "disagree": 0}, "mean_difference": -5.97, "mean_absolute_difference_as_percent_of_the_mean_size": 5.6, "mean_absolute_difference_in_changes_between_members_as_percent_of_their_mean_size": 3.4}, "PBEsol against r²SCAN+rVV10": {"on_each_member's_sign": {"agree": 3, "disagree": 0}, "on_each_pair's_order": {"agree": 3, "disagree": 0}, "mean_difference": -6.33, "mean_absolute_difference_as_percent_of_the_mean_size": 5.9, "mean_absolute_difference_in_changes_between_members_as_percent_of_their_mean_size": 7.1}, "LDA against r²SCAN+rVV10": {"on_each_member's_sign": {"agree": 3, "disagree": 0}, "on_each_pair's_order": {"agree": 3, "disagree": 0}, "mean_difference": 0.733, "mean_absolute_difference_as_percent_of_the_mean_size": 0.7, "mean_absolute_difference_in_changes_between_members_as_percent_of_their_mean_size": 4.8}, "HSE06 against r²SCAN+rVV10": {"on_each_member's_sign": {"agree": 3, "disagree": 0}, "on_each_pair's_order": {"agree": 3, "disagree": 0}, "mean_difference": -8.17, "mean_absolute_difference_as_percent_of_the_mean_size": 7.7, "mean_absolute_difference_in_changes_between_members_as_percent_of_their_mean_size": 4.5}}}, {"quantity": "the polarisation that reverses by the layered hexagonal structure, in μC/cm²", "methods_and_checks": ["DFT, from structures that the learned potential PET-MAD proposed. Each semilocal functional has its own relaxations, and any other method is a single point on those of r²SCAN+rVV10. A film is a bulk cell, strained from its own composition's stress-free wurtzite phase. The nearest checks against measurements follow, for r²SCAN+rVV10. The polarisation, against the remanent one of AlScN, AlBN, AlYN, AlGdN, GaScN and ZnMgO films: 7% off on 15 values (mark 10%); the changes are 37% off; 6 of 6 go the right way. This met our marks."], "members": [{"member": "Mg", "r²SCAN+rVV10": 143.2, "r²SCAN": 142.3, "PBEsol": 142.6, "LDA": 145.6}, {"member": "Ca", "r²SCAN+rVV10": 135.9, "r²SCAN": 134.9, "PBEsol": 135.5, "LDA": 138.5}, {"member": "Zn", "r²SCAN+rVV10": 145.7, "r²SCAN": 144.7, "PBEsol": 145.3, "LDA": 148.5}], "agreement": {"margin": 0.3, "all methods": {"on_each_member's_sign": {"agree": 3, "disagree": 0}, "on_each_pair's_order": {"agree": 3, "disagree": 0}}, "r²SCAN against r²SCAN+rVV10": {"on_each_member's_sign": {"agree": 3, "disagree": 0}, "on_each_pair's_order": {"agree": 3, "disagree": 0}, "mean_difference": -0.967, "mean_absolute_difference_as_percent_of_the_mean_size": 0.7, "mean_absolute_difference_in_changes_between_members_as_percent_of_their_mean_size": 1.0}, "PBEsol against r²SCAN+rVV10": {"on_each_member's_sign": {"agree": 3, "disagree": 0}, "on_each_pair's_order": {"agree": 3, "disagree": 0}, "mean_difference": -0.467, "mean_absolute_difference_as_percent_of_the_mean_size": 0.3, "mean_absolute_difference_in_changes_between_members_as_percent_of_their_mean_size": 2.0}, "LDA against r²SCAN+rVV10": {"on_each_member's_sign": {"agree": 3, "disagree": 0}, "on_each_pair's_order": {"agree": 3, "disagree": 0}, "mean_difference": 2.6, "mean_absolute_difference_as_percent_of_the_mean_size": 1.8, "mean_absolute_difference_in_changes_between_members_as_percent_of_their_mean_size": 4.1}}}]}